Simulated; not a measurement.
{"formula": "HgZn3S4", "space_group": "P-43m", "property": "refractive index and optical absorption", "method": {"name": "r²SCAN by independent particles, moved to HSE06's gap, without excitons, local fields, phonons or spin–orbit coupling", "program": "dft", "known_error": "In our tests on 54 crystals with direct gaps over 1.2 eV, it missed the refractive index measured below the gap by 3% on average, while Abbe numbers were about a quarter too high, and absorption near the edge was often only half the measured."}, "notes": ["The onsets share the error of HSE06's gap. In our tests on 150 semiconductors to which it gave 1 to 4 eV, HSE06 missed the measured gap by 0.3 eV on average, and was up to about 1 eV too narrow in ionic ones.", "The remaining notes are on the crystal's structure and ground state.", "The gap in r²SCAN is typically 20 to 30% too narrow, by our tests."], "caution": "Some of these results are doubtful; see the notes after them.", "values": {"refractive_index_at_long_wavelengths": 2.41, "electronic_permittivity": 5.79, "refractive_index_at_589_nm": 2.58, "abbe_number": null, "onset_of_direct_absorption_at_1_per_μm_eV": 2.41, "onset_above_band_gap_eV": 0.02, "onset_of_direct_absorption_at_10_per_μm_eV": 3.57, "direct_absorption_at_589_nm_per_μm": 0, "efficiency_of_an_ideal_solar_cell_0.5_μm_thick_by_direct_absorption_percent": 14.0}, "structure": {"cell": {"a": 5.52}, "sites": [["Hg", "1a", 0, 0, 0], ["Zn", "3c", 0, 0.5, 0.5], ["S", "4e", 0.2644, 0.2644, 0.2644]], "relaxed_in": "r²SCAN", "starting_structure": "a calculated one from the Alexandria database"}, "ground_state": {"method": "r²SCAN", "program": "dft", "energy_above_hull_meV_per_atom": 25, "magnetic_order": "none"}, "notes_on_the_results": {"notes": ["Every transition is moved up by 0.66 eV, which makes the least direct gap 2.39 eV, as in HSE06. That is also its band gap.", "The transition across r²SCAN's least direct gap, at Γ, is allowed: its Kane energy 2|p|²/m is 9.15 eV, as a mean over polarisations. That is summed over the 3 transitions within about 0.03 eV of the lowest.", "Up to 9 eV, the mean ε₂, smoothed, has peaks of 5.7 at 4.4 eV, 12 at 7.0 eV and 9.1 at 8.5 eV.", "The index rises by 0.1933 from 656 to 486 nm, for an Abbe number of 8.2, which doesn't count, since the crystal absorbs at or near those wavelengths.", "Sunlight (AM1.5G) offers 7.6 mA/cm² above the band gap of 2.39 eV, of which a film 500 nm thick on a mirror, with no reflection at its front, absorbs 7.3. With only the radiative loss of a perfect absorber with that gap, a film's efficiency would be 14.0%."]}, "run_times": {"this_property": ["HSE06 single point (8 atoms, 54 k-points): 11 s on 16 vCPUs (AMD EPYC).", "r²SCAN single point with independent-particle optics, 2 runs (8 atoms, 5×5×5 k-mesh): 9 s (1 k-point for the optics, 14 empty bands) and 59 s (33 empty bands) on 4 vCPUs (AMD EPYC).", "Together these used 7.5 vCPU-minutes."]}}